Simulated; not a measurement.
{"compound": "Ga2(dmae)2Cl4", "formula": "C8H20Cl4Ga2N2O2", "g_per_mol": 457.5, "ligands_with_charges_guessed_from_their_bond_lengths": {"dmae": "CN(C)CC[O-], bound by 1 N and 1 O to 2 metal atoms", "Cl": "[Cl-], bound by 1 Cl"}, "crystal": "The start is a measured structure (at 150 K, Caroline E. Knapp et al., 2011, doi:10.1021/ic201167r; COD 4326362). As it's used here, it's in P2_1/c and is made of molecules, with 2 C8H20Cl4Ga2N2O2 in a primitive cell.", "method": "Plane-wave PAW DFT in VASP 6.6.1, at 520 eV, without spin–orbit coupling. rev-vdW-DF2 relaxed the crystal, with its cell and in its starting symmetry unless a mode at Γ proved clearly unstable, and the free molecule. r²SCAN-D4, r²SCAN+rVV10 and, in all but the dearest crystals, PBE0-D4 are single points on those structures. The compound is taken to stay this crystal and to evaporate whole: melting, other crystal forms, the loss of a ligand and decomposition weren't calculated, so a value doesn't show that it can be sublimed. Each molecule is in a cube that keeps it over 9 Å from its images, with a dipole correction. The crystal's k-mesh is 3×2×2 for its energies, in a primitive cell of 6.7×10.2×12.0 Å. PBE0's exact exchange is cut off at 7 Å in both phases. No other size of molecule was tried in the vapour. Every method shares rev-vdW-DF2's harmonic vibrations. The crystal has no thermal expansion or disorder, which overstates the entropy of sublimation and the pressure. The gas is ideal, with one conformer and any mirror image. Above its melting point the real pressure is the liquid's, which is lower. The vibrations come from finite differences, of 0.015 Å in the gas and 0.015 Å in the crystal, in a cell of 152 atoms at one k-point, with Phonopy and no dipole–dipole correction. Imaginary modes count as real, and none as under 8 cm⁻¹. By our own approximation, each group that can turn has a weak further spring, so that its entropy tends to a free rotor's and doesn't grow without limit.", "known_errors": ["In a check against measurements, rev-vdW-DF2 met our marks for enthalpies and temperatures, but missed our mark for changes between like compounds. They're mostly halides, carbonyls, cyclopentadienyls and β-diketonates, with no amide or alkoxide. Some vibrations, single points and gases' shapes were redone after its first scores.", "On 69 measured crystals the enthalpy's mean error was 13% in rev-vdW-DF2, 13% in r²SCAN-D4, 19% in r²SCAN+rVV10 and 11% in PBE0-D4, with biases of +8%, +3%, +17% and +3%. Part of that is the measurements', as two of one compound differ by 13% on average, in the 39 that have several. In rev-vdW-DF2 the change between 92 like pairs was off by 14 kJ/mol (81% of its mean size), with the right sign in 40 of the 53 changes of 10 kJ/mol or more.", "On 29, the kelvins at which a measured pressure is reached were off by 8%, 12%, 8% and 12%, in that order of methods, and the pressures by a mean 1.0, 1.6, 1.0 and 1.7 powers of ten. For the 16 metal-organics, hypothetical packings included, log10 of the calculated pressure over the measured one averaged +1.2, +1.9, +0.1 and +2.4, and 9 M(acac)3's entropies of sublimation were 12 to 20% too high, which r²SCAN+rVV10's high enthalpies offset.", "Hypothetical packings were off by 24% in 25 enthalpies and 15% in 6 temperatures, in rev-vdW-DF2. The worst temperature, ZrBr4's, was off by -44%.", "A second DFT program, our DFT code, repeated 44 early crystals' static energies on the same structures. It differed by a mean 1.5% in r²SCAN+rVV10, but was always lower in rev-vdW-DF2: by 4 to 7% for compounds with carbon, and by up to 18% for halides.", "In small crystals, 680 eV (six tested) or finer grids (five) moved the static energies by 0.6% at most. Another 3 Å on the least vacuum and the mesh's least repeat (eleven) moved them by up to 0.3%, or 2% in SbI3. A larger cell for the vibrations moved six crystals' entropies by up to 1.6%, and their lowest optical modes by up to 7%, but in 39 whose first cell had forces of over 0.04 eV/Å it moved the entropy by up to 6%, and in 17 of those a low mode by 10 to 58%. ", "For a random 30 early molecules of over 35 atoms, a longer search of the gas's shapes, from another seed, gained at most 0.6 kJ/mol (0.3% of the static energy). "], "spin": {"net_unpaired_electrons": "0", "about": "No other spin of the crystal's own molecule was calculated. The monomer's spin was chosen separately."}, "sublimation": [{"change": "Ga2(dmae)2Cl4, crystal → Ga2(dmae)2Cl4, gas", "static_energy_kJ_per_mol": {"rev-vdW-DF2": 148.3, "r²SCAN-D4": 138.0, "r²SCAN+rVV10": 151.2, "PBE0-D4": 139.5, "range": "13.2 kJ/mol, 9% of their mean size"}, "enthalpy_at_298_K_kJ_per_mol": {"rev-vdW-DF2": 143.1, "r²SCAN-D4": 132.8, "r²SCAN+rVV10": 146.1, "PBE0-D4": 134.3, "range": "13.3 kJ/mol, 10% of their mean size"}, "entropy_at_298_K_and_1_bar_J_per_mol_K": 219, "zero_point_change_kJ_per_mol": -2.4}, {"change": "1/2 Ga2(dmae)2Cl4, crystal → GaC4Cl2H10NO (the monomer), gas", "static_energy_kJ_per_mol": {"rev-vdW-DF2": 140.0, "r²SCAN-D4": 143.3, "r²SCAN+rVV10": 152.6, "PBE0-D4": 141.9, "range": "12.6 kJ/mol, 9% of their mean size"}, "enthalpy_at_298_K_kJ_per_mol": {"rev-vdW-DF2": 133.5, "r²SCAN-D4": 136.9, "r²SCAN+rVV10": 146.1, "PBE0-D4": 135.5, "range": "12.6 kJ/mol, 9% of their mean size"}, "entropy_at_298_K_and_1_bar_J_per_mol_K": 212, "zero_point_change_kJ_per_mol": -4.8}], "vapour_pressure_over_the_crystal": {"°C": [25, 175, 225, 275], "log10_Pa": {"r²SCAN-D4": [-6.8, 1.0, 2.5, 3.7], "r²SCAN+rVV10": [-9.0, 1.2, 2.6], "PBE0-D4": [-7.0, 0.8, 2.4, 3.6]}, "K_at_which_it_is_133_Pa_(1_Torr)": {"rev-vdW-DF2": 499, "r²SCAN-D4": 485, "r²SCAN+rVV10": 531, "PBE0-D4": 489, "range": "46 K, 9% of their mean size"}, "share_of_the_molecules_there": {"Ga2(dmae)2Cl4": {"rev-vdW-DF2": 0.18, "r²SCAN-D4": 0.85, "r²SCAN+rVV10": 0.69, "PBE0-D4": 0.74}, "GaC4Cl2H10NO (the monomer)": {"rev-vdW-DF2": 0.82, "r²SCAN-D4": 0.15, "r²SCAN+rVV10": 0.31, "PBE0-D4": 0.26}}}, "parts_of_the_first_static_energy_kJ_per_mol": {"parting_the_rigid_molecules_in_rev-vdW-DF2": 170.4, "their_relaxing_in_the_gas_in_rev-vdW-DF2": -22.1, "the_D4_term_of_r²SCAN-D4": 72.7, "the_D4_term_of_PBE0-D4": 120.0}, "in_rev-vdW-DF2": {"mean_bonds_Å": {"measured": {"Ga–Cl": 2.198, "Ga–O": 1.935, "Ga–N": 2.092}, "relaxed_crystal": {"Ga–Cl": 2.242, "Ga–O": 1.971, "Ga–N": 2.104}, "gas": {"Ga–Cl": 2.201, "Ga–O": 1.975, "Ga–N": 2.194}}, "crystal": {"density_g_per_cm3": 1.834, "short_contacts_between_molecules_Å": {"H···H": 2.15, "Cl···H": 2.78, "Cl···C": 3.58}, "lowest_optical_modes_at_Γ_cm-1": "25 29 30 34 39 43 44 48 48 59 61 62", "space_group": "P2_1/c", "hall_symbol": "-P 2ybc", "cell_Å_and_degrees": [6.719, 10.243, 13.582, 90.0, 117.611, 90.0], "fractional_sites": "Ga 0.9025 0.8686 0.4370; Cl 0.5986 0.9140 0.2796; Cl 0.0906 0.7128 0.3949; O 0.8768 0.9966 0.5414; N 0.8164 0.7402 0.5322; C 0.8132 0.9484 0.6216; C 0.0262 0.6879 0.6249; C 0.6763 0.6306 0.4640; C 0.6893 0.8206 0.5758; H 0.9633 0.9341 0.7026; H 0.7009 0.0181 0.6334; H 0.1146 0.6290 0.5900; H 0.1365 0.7682 0.6735; H 0.9837 0.6278 0.6797; H 0.5184 0.6687 0.3974; H 0.7686 0.5782 0.4275; H 0.6400 0.5636 0.5172; H 0.5220 0.8393 0.5059; H 0.6678 0.7657 0.6402"}, "gas": {"Ga2(dmae)2Cl4": {"search": "The learned potential OrbMol-v2 relaxed 16 shaken starts, with any groups turned, and no other isomer tried. DFT relaxed the shape that it has in the crystal's start, and the potential's lowest. The second ended lower, by 1.0 kJ/mol.", "ligand_atoms_at_bonding_distance": "Ga has 2 Cl and 1 N and 2 O (×2)", "dipole_D": 1.62, "symmetry_within_0.3_Å": {"symmetry_number": 1, "is_chiral": true}, "lowest_modes_cm-1": "26 30 45 80 84 94 102 110 113 127 138 152", "structure_Å": "Ga 1.401 -0.455 -0.544; Ga -1.324 0.680 0.422; Cl 2.852 0.816 -1.570; Cl 2.302 -1.854 0.920; Cl -2.271 -1.227 1.023; Cl -2.607 2.138 -0.595; O -0.388 -0.015 -1.186; O 0.578 0.746 0.844; N 1.108 -2.027 -2.052; N -1.380 1.658 2.382; C -0.924 -0.679 -2.319; C 0.981 0.999 2.186; C 0.413 -3.190 -1.452; C 2.384 -2.456 -2.659; C -1.115 3.108 2.242; C -2.660 1.449 3.087; C 0.243 -1.345 -3.043; C -0.263 0.970 3.073; H -1.686 -1.415 -2.004; H -1.410 0.053 -2.986; H 1.491 1.978 2.231; H 1.690 0.224 2.518; H 1.095 -3.687 -0.753; H -0.472 -2.860 -0.892; H 0.108 -3.896 -2.245; H 2.889 -1.586 -3.096; H 3.023 -2.883 -1.875; H 2.202 -3.216 -3.440; H -1.966 3.577 1.736; H -0.217 3.273 1.634; H -0.974 3.564 3.239; H -2.848 0.374 3.191; H -3.470 1.897 2.495; H -2.630 1.924 4.084; H 0.860 -0.578 -3.537; H -0.117 -2.061 -3.806; H -0.580 -0.072 3.236; H -0.061 1.440 4.054"}, "GaC4Cl2H10NO (the monomer)": {"search": "The learned potential OrbMol-v2 relaxed 24 shaken starts, with its groups turned and its ligands swung about the metal. DFT relaxed the shape that it has in the crystal's start, and the potential's lowest. They ended within 0.3 kJ/mol.", "net_unpaired_electrons": 0, "ligand_atoms_at_bonding_distance": "Ga has 2 Cl and 1 N and 1 O", "dipole_D": 7.03, "symmetry_within_0.3_Å": {"symmetry_number": 1, "is_chiral": true}, "lowest_modes_cm-1": "33 88 116 126 153 202 210 230 253 277 281 359", "structure_Å": "Ga 0.024 -0.377 0.353; Cl -1.597 0.042 1.729; Cl 1.994 -0.296 1.243; O -0.312 -1.658 -0.913; N -0.060 1.093 -1.150; C -0.428 -1.108 -2.211; C 1.296 1.375 -1.679; C -0.713 2.353 -0.732; C -0.889 0.352 -2.149; H 0.532 -1.187 -2.762; H -1.177 -1.680 -2.788; H 1.895 1.856 -0.897; H 1.790 0.438 -1.965; H 1.223 2.037 -2.558; H -1.696 2.129 -0.299; H -0.095 2.843 0.032; H -0.827 3.028 -1.597; H -1.929 0.389 -1.788; H -0.831 0.852 -3.133"}}}, "run_times": ["r²SCAN single point on a molecule, to choose its spin, in VASP, 2 runs (19 to 38 atoms): 54 to 59 s each on 16 vCPUs (AMD EPYC, Intel Xeon).", "rev-vdW-DF2 relaxation of a crystal and its cell in VASP (76 atoms): 1,410 s on 16 vCPUs (Intel Xeon).", "rev-vdW-DF2 force constants of a crystal by finite differences in VASP, 2 runs (152 atoms): 4,071 to 4,628 s each on 16 vCPUs (AMD EPYC, Intel Xeon).", "phonons and free energies from the force constants, in Phonopy (76 atoms): 6 s on 4 vCPUs (Intel Xeon).", "single points on a crystal, up to r²SCAN+rVV10, in VASP (76 atoms): 445 s on 16 vCPUs (AMD EPYC).", "single points on a crystal, up to PBE0, in VASP (76 atoms): 3,139 s on 16 vCPUs (AMD EPYC).", "rev-vdW-DF2 single point on a molecule in its crystal's shape, in VASP (38 atoms): 112 s on 16 vCPUs (Intel Xeon).", "a search of a molecule's shapes, with the learned potential OrbMol-v2, 2 runs (19 to 38 atoms): 25 to 39 s each on 8 vCPUs (AMD EPYC).", "rev-vdW-DF2 relaxation of a molecule in VASP, 4 runs (19 to 38 atoms): 296 to 952 s each on 16 vCPUs (AMD EPYC, Intel Xeon).", "rev-vdW-DF2 force constants of a molecule by finite differences in VASP, 7 runs (19 to 38 atoms): 1,385 to 4,059 s each on 16 vCPUs (AMD EPYC).", "single points on a molecule, up to r²SCAN+rVV10, in VASP, 2 runs (19 to 38 atoms): 229 to 656 s each on 16 vCPUs (AMD EPYC).", "single points on a molecule, up to PBE0, in VASP, 2 runs (19 to 38 atoms): 96 to 542 s each on 16 vCPUs (AMD EPYC)."]}